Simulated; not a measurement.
{"material": "amorphous SiO₂/largely crystalline HfO₂ with an oxide layer of 75% Ra and 25% Y", "family": "dipole layers between amorphous silica and largely crystalline hafnia", "design": {"dopant": "Ra", "codopant": "Y", "share": 25}, "added_cations_1e14_per_cm2": {"Ra": 5.44, "Y": 1.81}, "method": "Learned potentials made this structure. NEP89 quenched the two films, and PET-MAD relaxed them, and then, with every mass set to 25 u, melted the middle of the stack at 5000 K, held it at 3200 K for 4.5 ps, cooled it to 1400 K in 9 ps and then to 100 K, and relaxed it. r²SCAN at 500 eV (PAW, Γ point, dipole correction) then relaxed it for up to 12 steps, towards 0.12 eV/Å. Atoms tagged 0 stayed where the potentials put them, and those tagged 2 moved as one body. The undoped stacks' and crystalline oxides' values were calculated beforehand in the DFT code, with the same PAW files. A threshold shift is the vacuum step of a blank, which is the same stack with a layer of HfO₂, less this stack's.", "check_against_measurements": "This method missed its check: for six elements, differences between mean shifts were 0.32 V off, where 0.25 was allowed and predicting no change gives 0.44. That supports a large change's direction, and not its size. The other quantities are unchecked. No measured shift was compared for Ra. Measured with Y alone, in other stacks: −0.14 V for 0.1 nm of its oxide, and −0.22 V for 0.7 nm (Zheng et al., IEEE Transactions on Electron Devices, 2022).", "limits": "There is no silicon channel, gate metal or fixed charge, and the layer was put at the interface by hand. The potentials have no explicit long-range electrostatics. PET-MAD's energies favour large dipoles more than r²SCAN's do, so it probably exaggerates differences between layers. The slab's free faces can set its gap. The melt's height is fixed by an assumed volume for each oxide, which the added thickness mostly repeats.", "note": "This is one small glass. Its step scatters from glass to glass by 0.6 to 1.2 V, depending on the layer, so only the mean of many is a prediction. A state's shares are as the DFT code divides it among the atoms, and another division would give other shares.", "zero_of_the_shifts": "The blank only adds HfO₂ to HfO₂, which should shift nothing, yet its vacuum step lies 0.26 ± 0.05 V from that of the stack with no layer, for an unknown cause. So the zero of these shifts is unsure by about that much, and those from the blank were mostly more negative than the measured ones.", "threshold_shift_of_all_cells_V": {"mean": -0.952, "standard_error": 0.089, "cells": 128, "mean_from_the_stack_with_no_layer": -0.687}, "r2SCAN": {"vacuum_step_hafnia_less_silica_eV": 0.325, "slab_gap_eV": 3.355, "highest_filled_state_shares": {"Si": 0.02, "O": 0.95, "Hf": 0.0, "Ra": 0.02, "Y": 0.0}, "lowest_empty_state_shares": {"Si": 0.3, "O": 0.65, "Hf": 0.0, "Ra": 0.04, "Y": 0.01}, "threshold_shift_V": -2.191, "largest_force_left_eV_per_angstrom": 0.038, "dopants": {"Ra": {"effective_coordination_number": 4.99, "oxygen_bond_angstrom": 2.788, "share_of_its_oxygens_on_Si": 0.7, "share_of_its_oxygens_on_Hf": 0.37}, "Y": {"effective_coordination_number": 4.62, "oxygen_bond_angstrom": 2.209, "share_of_its_oxygens_on_Si": 0.6, "share_of_its_oxygens_on_Hf": 0.4}}, "Si_O_Si_bridges": 41, "oxygens_on_one_Si": 14, "O_O_bonds": 0}, "structure_from_the_learned_potentials": {"cell_angstrom": [10.5, 10.5, 30.0], "elements": "Si O O O O Si O Si O O O O O O O O Si O O O O Si Si O Si Si Si Si O O O O O O O O O Si O O O Si Si O O O Si O Si Si Si Si O O Si O O O O O O O Si Si O O Si Si O Si O O O O O O O Hf O O O O O O Hf Hf Hf Hf Hf Hf Hf O O Hf Hf Hf Hf Hf Hf Hf Hf Hf Hf O O O O O Hf O O O Hf O O Hf O O O O O O O O O O O O O Hf O O Hf O O O O O Hf O O O O O Ra O Ra O Ra Ra O O O Ra Y Y O Ra O O O", "tags": "00000110011001011111111110001000100000011011111001110100100101001111111022111212111212111222212111111221221221112122111222122212221122221112211211111111111111111", "positions_angstrom": [[9.438, 1.567, 7.399], [3.667, 6.087, 7.559], [10.252, 8.343, 5.779], [7.912, 2.169, 7.552], [0.241, 3.894, 8.68], [1.087, 5.752, 11.067], [8.732, 9.533, 12.825], [0.986, 3.529, 7.307], [6.335, 0.138, 7.314], [7.205, 5.936, 11.496], [3.826, 2.464, 11.016], [3.45, 8.221, 9.082], [4.907, 9.695, 5.422], [1.363, 2.256, 10.573], [9.073, 8.654, 8.278], [2.128, 3.422, 12.821], [1.29, 4.605, 13.71], [6.333, 9.014, 14.021], [10.199, 4.853, 10.964], [1.244, 9.005, 15.21], [5.045, 8.306, 11.864], [9.535, 4.703, 9.49], [7.992, 8.804, 14.148], [2.307, 4.752, 10.572], [2.429, 3.258, 11.234], [6.342, 1.71, 7.669], [2.511, 9.424, 8.492], [1.383, 8.343, 5.982], [0.971, 8.932, 12.619], [2.467, 2.821, 7.43], [5.47, 8.047, 7.362], [5.261, 2.635, 6.853], [8.348, 7.228, 14.154], [9.355, 0.16, 6.619], [1.267, 4.969, 6.633], [10.402, 2.577, 6.543], [9.43, 6.233, 9.019], [3.481, 10.419, 5.834], [10.253, 1.352, 8.793], [1.742, 10.273, 9.613], [5.677, 6.4, 9.29], [2.72, 5.62, 6.312], [6.946, 2.542, 16.265], [7.923, 4.397, 9.452], [5.802, 1.751, 9.199], [8.473, 2.438, 16.971], [5.046, 8.016, 13.415], [7.583, 8.795, 6.034], [6.082, 9.27, 6.498], [5.422, 2.488, 10.614], [2.048, 9.344, 13.867], [9.983, 7.658, 9.416], [2.229, 6.995, 5.548], [10.264, 0.351, 11.252], [9.071, 9.065, 6.69], [2.196, 9.582, 5.264], [10.295, 4.12, 14.058], [1.453, 8.596, 7.588], [3.56, 4.339, 5.646], [9.475, 8.443, 10.739], [3.37, 10.364, 7.474], [0.952, 7.091, 10.086], [4.518, 7.212, 8.371], [3.714, 2.834, 6.332], [6.158, 1.605, 11.717], [2.155, 4.895, 15.02], [10.088, 9.381, 11.938], [6.636, 5.297, 10.152], [5.409, 6.527, 14.005], [0.674, 0.936, 10.046], [5.635, 4.076, 10.502], [3.457, 1.497, 5.403], [0.202, 9.952, 22.71], [3.706, 2.178, 22.918], [0.207, 3.524, 18.994], [5.425, 8.855, 21.038], [5.422, 0.96, 20.752], [7.205, 0.706, 24.299], [3.542, 3.591, 19.006], [7.201, 9.952, 22.712], [5.416, 3.81, 20.94], [4.105, 6.318, 19.444], [1.906, 3.503, 21.045], [5.453, 7.113, 24.73], [7.358, 4.823, 20.641], [3.704, 0.704, 24.297], [8.976, 2.288, 19.082], [7.187, 10.346, 20.63], [1.903, 7.489, 19.346], [1.953, 8.543, 23.194], [8.954, 3.296, 23.214], [8.952, 4.67, 24.683], [1.954, 1.856, 24.734], [8.966, 7.556, 19.362], [5.454, 8.543, 23.194], [0.196, 10.159, 20.559], [1.889, 2.24, 19.407], [5.436, 2.385, 19.182], [5.468, 7.811, 19.224], [3.559, 4.813, 20.615], [3.674, 10.26, 20.64], [7.202, 5.963, 24.309], [3.703, 5.963, 24.308], [3.59, 8.888, 19.187], [8.952, 7.112, 24.729], [5.452, 9.917, 24.661], [5.631, 2.931, 17.2], [1.951, 4.67, 24.683], [5.454, 3.295, 23.215], [7.074, 0.97, 18.782], [0.257, 8.78, 19.111], [1.916, 0.862, 20.854], [0.203, 5.962, 24.307], [1.903, 6.014, 20.778], [3.701, 4.703, 22.729], [0.204, 0.706, 24.297], [8.626, 7.81, 17.448], [6.956, 3.615, 14.988], [7.264, 3.486, 19.18], [0.202, 4.704, 22.728], [5.453, 4.671, 24.683], [7.204, 4.705, 22.728], [1.936, 8.832, 21.077], [0.204, 2.181, 22.919], [8.956, 9.915, 24.662], [1.952, 7.112, 24.728], [7.263, 8.949, 19.235], [3.703, 7.426, 22.913], [0.202, 7.426, 22.911], [8.954, 8.542, 23.195], [8.998, 8.862, 21.062], [9.019, 3.508, 20.994], [1.955, 3.295, 23.214], [8.954, 1.855, 24.736], [7.203, 7.426, 22.912], [7.205, 2.181, 22.92], [8.988, 6.042, 20.842], [3.611, 1.097, 18.9], [0.16, 4.912, 20.532], [5.456, 1.855, 24.737], [1.954, 9.918, 24.663], [5.501, 8.384, 17.295], [8.957, 0.881, 20.587], [3.698, 9.951, 22.709], [6.681, 9.566, 10.595], [1.279, 5.942, 12.667], [4.179, 5.501, 16.453], [0.31, 1.028, 18.796], [10.165, 1.608, 14.997], [0.062, 6.843, 16.053], [2.354, 7.276, 17.42], [6.886, 6.373, 19.463], [3.551, 8.53, 14.02], [4.761, 1.566, 13.881], [7.299, 5.456, 13.607], [7.303, 9.668, 17.112], [2.397, 0.412, 13.822], [3.238, 9.742, 16.815], [0.138, 6.29, 18.962], [6.585, 1.021, 15.766], [8.617, 9.648, 15.348]]}, "structure_after_r2SCAN": {"cell_angstrom": [10.5, 10.5, 30.0], "elements": "Si O O O O Si O Si O O O O O O O O Si O O O O Si Si O Si Si Si Si O O O O O O O O O Si O O O Si Si O O O Si O Si Si Si Si O O Si O O O O O O O Si Si O O Si Si O Si O O O O O O O Hf O O O O O O Hf Hf Hf Hf Hf Hf Hf O O Hf Hf Hf Hf Hf Hf Hf Hf Hf Hf O O O O O Hf O O O Hf O O Hf O O O O O O O O O O O O O Hf O O Hf O O O O O Hf O O O O O Ra O Ra O Ra Ra O O O Ra Y Y O Ra O O O", "tags": "00000110011001011111111110001000100000011011111001110100100101001111111022111212111212111222212111111221221221112122111222122212221122221112211211111111111111111", "positions_angstrom": [[9.438, 1.567, 7.399], [3.667, 6.087, 7.559], [10.252, 8.343, 5.779], [7.912, 2.169, 7.552], [0.241, 3.894, 8.68], [1.122, 5.826, 11.038], [8.61, 9.679, 12.796], [0.986, 3.529, 7.307], [6.335, 0.138, 7.314], [7.077, 6.018, 11.509], [3.776, 2.483, 10.866], [3.45, 8.221, 9.082], [4.907, 9.695, 5.422], [1.298, 2.288, 10.68], [9.073, 8.654, 8.278], [2.343, 3.62, 12.793], [1.46, 4.786, 13.717], [6.101, 9.401, 13.729], [10.237, 4.91, 10.975], [0.99, 9.248, 15.189], [4.719, 8.513, 11.727], [9.551, 4.718, 9.526], [7.708, 9.144, 14.118], [2.284, 4.793, 10.464], [2.43, 3.331, 11.198], [6.342, 1.71, 7.669], [2.511, 9.424, 8.492], [1.383, 8.343, 5.982], [0.849, 9.061, 12.59], [2.467, 2.821, 7.43], [5.47, 8.047, 7.362], [5.261, 2.635, 6.853], [8.006, 7.569, 14.286], [9.355, 0.16, 6.619], [1.267, 4.969, 6.633], [10.402, 2.577, 6.543], [9.43, 6.233, 9.019], [3.481, 10.419, 5.834], [10.253, 1.352, 8.793], [1.756, 10.327, 9.592], [5.681, 6.423, 9.264], [2.72, 5.62, 6.312], [6.599, 3.118, 16.316], [7.936, 4.417, 9.53], [5.821, 1.737, 9.199], [8.115, 3.056, 17.021], [4.745, 8.415, 13.302], [7.583, 8.795, 6.034], [6.082, 9.27, 6.498], [5.392, 2.526, 10.584], [1.763, 9.675, 13.866], [9.929, 7.672, 9.448], [2.229, 6.995, 5.548], [10.144, 0.365, 11.152], [9.071, 9.065, 6.69], [2.196, 9.582, 5.264], [10.503, 4.224, 14.041], [1.453, 8.596, 7.588], [3.56, 4.339, 5.646], [9.363, 8.421, 10.771], [3.37, 10.364, 7.474], [0.922, 7.172, 10.068], [4.518, 7.212, 8.371], [3.714, 2.834, 6.332], [6.104, 1.72, 11.744], [2.296, 5.197, 14.998], [9.952, 9.444, 11.918], [6.613, 5.326, 10.158], [5.068, 6.988, 14.008], [0.668, 0.967, 10.063], [5.588, 4.108, 10.406], [3.457, 1.497, 5.403], [-0.163, 10.825, 22.791], [3.341, 3.051, 22.999], [-0.17, 4.33, 19.073], [5.081, 9.695, 21.116], [5.049, 1.788, 20.843], [6.84, 1.578, 24.379], [3.192, 4.409, 19.066], [6.836, 10.824, 22.792], [5.073, 4.624, 21.03], [3.826, 7.114, 19.606], [1.543, 4.317, 21.121], [5.088, 7.985, 24.81], [7.004, 5.633, 20.718], [3.339, 1.577, 24.378], [8.607, 3.072, 19.101], [6.825, 11.163, 20.692], [1.532, 8.285, 19.444], [1.588, 9.416, 23.275], [8.589, 4.169, 23.295], [8.586, 5.543, 24.764], [1.589, 2.728, 24.815], [8.599, 8.35, 19.451], [5.088, 9.415, 23.275], [-0.167, 10.991, 20.626], [1.533, 3.046, 19.478], [5.094, 3.167, 19.246], [5.114, 8.626, 19.311], [3.212, 5.608, 20.69], [3.309, 11.084, 20.694], [6.837, 6.835, 24.389], [3.338, 6.836, 24.389], [3.239, 9.683, 19.268], [8.587, 7.984, 24.81], [5.087, 10.79, 24.742], [5.341, 3.64, 17.254], [1.586, 5.543, 24.764], [5.089, 4.167, 23.296], [6.685, 1.786, 18.896], [-0.102, 9.587, 19.206], [1.556, 1.694, 20.939], [-0.162, 6.834, 24.388], [1.553, 6.814, 20.85], [3.336, 5.575, 22.81], [-0.161, 1.578, 24.378], [8.309, 8.507, 17.525], [6.634, 4.11, 14.984], [6.935, 4.32, 19.232], [-0.163, 5.576, 22.808], [5.088, 5.543, 24.763], [6.838, 5.577, 22.809], [1.58, 9.675, 21.167], [-0.162, 3.054, 22.999], [8.591, 10.788, 24.743], [1.587, 7.984, 24.808], [6.917, 9.765, 19.284], [3.338, 8.299, 22.993], [-0.163, 8.298, 22.991], [8.588, 9.414, 23.275], [8.623, 9.705, 21.147], [8.65, 4.343, 21.102], [1.59, 4.167, 23.295], [8.589, 2.727, 24.817], [6.838, 8.298, 22.992], [6.84, 3.053, 23.0], [8.635, 6.86, 20.941], [3.25, 1.896, 18.972], [-0.206, 5.715, 20.615], [5.091, 2.728, 24.817], [1.589, 10.79, 24.743], [5.166, 9.088, 17.355], [8.593, 1.707, 20.639], [3.333, 10.824, 22.79], [6.608, 9.672, 10.68], [1.39, 6.065, 12.602], [3.973, 6.174, 16.651], [-0.037, 1.824, 18.888], [9.827, 1.851, 14.727], [-0.228, 7.154, 16.237], [2.012, 7.93, 17.581], [6.562, 7.212, 19.575], [3.369, 9.118, 13.94], [4.471, 1.755, 13.822], [6.864, 5.86, 13.667], [6.983, 10.294, 17.121], [1.899, 0.778, 13.826], [2.84, 10.358, 16.832], [-0.23, 7.08, 19.067], [6.184, 1.595, 15.88], [8.167, 10.14, 15.258]]}, "run_times": ["melt and quench of 2 cells with the learned potential PET-MAD, 64 runs (161 atoms): 4,298 to 8,013 s each on 4 vCPUs (AMD EPYC).", "r²SCAN relaxation, 128 runs (161 atoms): 317 to 2,439 s each on 16 vCPUs (AMD EPYC, Intel Xeon).", "HSE06 single point, 4 runs (161 atoms): 705 to 939 s each on 16 vCPUs (AMD EPYC, Intel Xeon)."]}